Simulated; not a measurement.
{"formula": "PrPt2", "space_group": "Fd-3m", "property": "Bader charges", "method": {"name": "r²SCAN, with Bader's analysis of the density", "program": "our DFT code", "known_error": "In our tests on ten compounds of lanthanides with 4f in the core, our DFT code's charge on the lanthanide was 0.03 to 0.08 e higher than VASP's, and no other element's differed by more."}, "notes": ["A Bader charge is not an oxidation state: in a salt it's usually smaller, and in an alloy it also counts how the atoms share the space.", "Our own script averages the atoms' charges, and gives any maximum of the density on a bond between two like atoms of a non-metal or metalloid to those atoms.", "Electrons between the atoms, as in an electride, count as an atom's unless the density has a maximum there.", "The values leave out spin–orbit coupling.", "The remaining notes are on the crystal's structure and ground state.", "Pr is calculated as trivalent, with its 4f electrons held in the core, so their moment and levels are left out. Its PAW file is pslibrary's, regenerated with an added f projector that was set by agreement with VASP.", "The ground state's values with spin–orbit coupling are our DFT code's without it, plus the changes that VASP finds in r²SCAN, since our DFT code can't add it with our PAW files that hold 4f electrons in the core."], "values": {"mean_charges_e": {"Pr": 1.59, "Pt": -0.79}, "mean_basin_volumes_Å3": {"Pr": 18.6, "Pt": 20.2}}, "structure": {"origin_choice": 2, "cell": {"a": 7.79}, "sites": [["Pr", "8a", 0.125, 0.125, 0.125], ["Pt", "16d", 0.5, 0.5, 0.5]], "relaxed_in": "r²SCAN", "starting_structure": "a measured one from the Crystallography Open Database"}, "ground_state": {"method": "r²SCAN", "program": "our DFT code", "energy_above_hull_meV_per_atom": 0, "magnetic_order_without_4f_moments": "none"}, "run_times": {"this_property": ["Our DFT code, r²SCAN single point with Bader charges (6 atoms, 9×9×9 k-mesh): 11 s on 4 vCPUs (AMD EPYC)."]}}